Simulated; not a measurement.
{"property": "hyperfine couplings of a paramagnetic defect, as ESR and ENDOR would see them", "host": "monoclinic HfO₂", "formula": "HfO2", "defect": "Ba on a site of Hf next to Ti on a site of Hf", "symbol": "Ba_Hf–Ti_Hf", "charge": -1, "spin_S": "1/2", "method": "Every coupling is calculated by DFT, and not measured, in the plane-wave PAW program VASP 6.6.1 (a patched build), with the tensors as in Szász, Hornos, Marsman and Gali (Phys. Rev. B 88, 075202). Each is under its method's name: the screened hybrid HSE06; DD-PBE0, an unscreened hybrid with a share of 1/ε∞ = 0.22 of exact exchange (with ε∞ from r²SCAN in our DFT code); the meta-GGA r²SCAN; or the GGA PBEsol. With less exact exchange a trapped carrier tends to spread further. The cell has 144 sites, on r²SCAN's lattice from our DFT code, with the Γ point alone, a cutoff of 400 eV and the PAW files Ba_sv, Hf_sv, O and Ti_sv. The starting structure and the spin came from an earlier search over sites, shapes and spins, in r²SCAN and HSE06 in our DFT code. HSE06 relaxed it at that spin, aiming at forces under 0.05 eV/Å. Each method was then made self-consistent at that one structure and spin, from HSE06's orbitals. The contact term includes VASP's perturbative term for the core's polarisation at O and Ti, which VASP finds with a GGA's potential in every method. It leaves out the frozen core's polarisation at Ba and Hf. No quadrupole coupling is given for Hf, as the field gradient there depends too much on the PAW file or on spin–orbit coupling. The calculation is scalar-relativistic, with no spin–orbit coupling, and so has no g shift and no orbital term. It has no vibrations either. Nuclear spins, moments and abundances are from EasySpin's table, after Stone (IAEA INDC(NDS)-0658 and 0650).", "lab_check": "For nuclei other than transition-metal guests' own, the method passed its check against 73 measured couplings of 45 centres: HSE06's median error in a coupling's size was 7%, with 65 within 30%. DD-PBE0's was 7%, r²SCAN's 10% and PBEsol's 19%. HSE06's median error in 16 measured quadrupole couplings' sizes was 8%, and 58 of 71 centres had the point group of their source's model. Signs weren't checked, and many of the measured values were read from abstracts or from others' tables. Another 8 measured centres have no finished calculation.", "known_error": "In tests in HSE06 on a few centres, the largest coupling of the atom with the most spin changed by up to 7% in a cell twice as large (5 centres, in SiC, AlN, Si₃N₄ and HfO₂), by up to 3% with a higher cutoff and finer grids (9 centres), and by under 1% when relaxed further (10). In the first two of those tests, weaker couplings changed by up to 11% and 6%. All of those were at the Γ point. For five more centres in smaller cells of InGaZnO₄, In₂O₃ and ZnO, three of them at a mean-value point, the higher cutoff and finer grids changed none by over 4%. In narrower gaps the spin reaches further, and the errors are larger: for Se⁺ in Si, in PBEsol, 512 sites on a mesh changed the nearest Si's coupling by about 20%, and a weaker one by over a factor of two. Each PAW file was tested on a few small radicals or free ions, against all-electron X2C in PySCF in the same functional, with the coupling's operator by our own code. Each isotope below has VASP's error in a for the worst test with s-like spin, and for the worst with pure p or d spin, whose a comes from polarisation alone, where there was such a test. Those errors are percentages of the all-electron HSE06 value, and a positive one lies on the side away from zero. With p or d spin, much of r²SCAN's and PBEsol's difference from HSE06 in a is this error in the core's treatment, so b and the atoms' spins compare the functionals more fairly. The field gradients weren't tested in that way. Quadrupole couplings of B, Zn, Ga, Ge and In may be somewhat off. Searching 61 defects again, with three times the random moves, found a lower state at 7 of their 183 stable charges (4%).", "definitions": "Couplings are for H = S·A·I, with the state's whole spin S, and include the sign of the isotope's magnetic moment. The isotropic part a is the contact term. The axial part b is half of the dipolar principal value of largest size, so an axial tensor has a + 2b along its axis and a − b across it. At g = 2, 28.0 MHz splits a line by 1 mT. Vzz is the electric field gradient's principal value of largest size, and η is |Vxx − Vyy|/|Vzz|. In the methods other than HSE06, b and Vzz are from the principal values whose axes lie nearest to HSE06's. An atom's spin is the net spin, in electrons, of all the space that is nearer to it than to any other atom, so a vacancy's is shared among its neighbours. The parts by angular momentum are those within its PAW sphere, which misses much of a diffuse orbital and can take in some of a neighbour's. Places are in Å from the defect's middle. They and the axes are in the Cartesian frame of the primitive cell below. A small v is a vacancy.", "notes": ["In the search this charge was never the lowest, at any Fermi level in the gap, so it would be seen only out of equilibrium, as after light or irradiation."], "structure_in_HSE06": {"in_words": "One Ba lies 0.50 Å from a 7-fold site of Hf, with 8 O at 2.37 to 3.14 Å. One Ti lies 0.33 Å from a 7-fold site of Hf, with 6 O at 1.85 to 2.18 Å. Those two atoms are 3.60 Å apart.", "atoms_as_element_x_y_z_spin": ["Ba 1.24 1.27 -0.26 0.01", "Ti -1.24 -1.27 0.26 -0.01", "O 0.42 -2.08 0.32 0.01", "O -0.90 0.13 -0.90 0.36", "O -2.33 -2.59 1.26 0.00", "O -0.46 -0.35 1.83 0.01", "O -1.96 -2.39 -1.31 0.00", "O -2.82 0.03 1.02 0.00", "O 0.46 3.43 0.35 0.00", "O 2.48 -0.14 1.24 0.00", "O 0.76 2.21 -2.56 0.00", "O 2.87 -0.16 -1.65 0.00", "O 2.82 2.68 1.38 0.00", "O 3.26 2.73 -1.48 0.00", "O -2.71 0.21 -1.85 0.59"]}, "spin_on_all_atoms_by_element": {"HSE06": {"Ba": 0.01, "Hf": -0.02, "O": 1.02, "Ti": -0.01}, "DD-PBE0": {"Ba": 0.01, "Hf": -0.02, "O": 1.01, "Ti": -0.01}, "r²SCAN": {"Ba": 0.01, "Hf": -0.02, "O": 1.01, "Ti": 0.0}, "PBEsol": {"Ba": 0.01, "Hf": -0.01, "O": 0.99, "Ti": 0.0}}, "isotopes": {"¹³⁷Ba": {"I": "3/2", "γ/2π_MHz/T": 4.763, "Q_barn": 0.245, "natural_abundance_percent": 11.232, "tests_on_radicals": {"with s-like spin": {"all_electron_a_in_HSE06_MHz": 1901, "VASP's_error_percent": {"HSE06": 4, "r²SCAN": -5, "PBEsol": 5}}, "VASP's_error_in_b_in_HSE06_percent": 4}}, "⁴⁷Ti": {"I": "5/2", "γ/2π_MHz/T": -2.404, "Q_barn": 0.302, "natural_abundance_percent": 7.44, "tests_on_radicals": {"with pure d spin": {"all_electron_a_in_HSE06_MHz": 54.8, "VASP's_error_percent": {"HSE06": 21, "r²SCAN": -7}}, "with s-like spin": {"all_electron_a_in_HSE06_MHz": -40.1, "VASP's_error_percent": {"HSE06": -18, "r²SCAN": 28, "PBEsol": -20}}, "VASP's_error_in_b_in_HSE06_percent": 6}}, "¹⁷O": {"I": "5/2", "γ/2π_MHz/T": -5.774, "Q_barn": -0.0256, "natural_abundance_percent": 0.038, "tests_on_radicals": {"with s-like spin": {"all_electron_a_in_HSE06_MHz": -275, "VASP's_error_percent": {"HSE06": 3, "r²SCAN": 15, "PBEsol": 6}}, "with pure p spin": {"all_electron_a_in_HSE06_MHz": -58.8, "VASP's_error_percent": {"HSE06": 5, "r²SCAN": 69, "PBEsol": 19}}, "VASP's_error_in_b_in_HSE06_percent": 2}}, "¹⁷⁷Hf": {"I": "7/2", "γ/2π_MHz/T": 1.728, "Q_barn": 3.37, "natural_abundance_percent": 18.6, "tests_on_radicals": {"with pure d spin": "none", "with s-like spin": {"all_electron_a_in_HSE06_MHz": 511, "VASP's_error_percent": {"HSE06": 10, "r²SCAN": 10, "PBEsol": 12}}, "VASP's_error_in_b_in_HSE06_percent": -7}}}, "about_the_shells": "No symmetry was imposed on the runs. The approximate point group has those of the crystal's operations that keep the nearby atoms within 0.07 Å (0.2 Å in a flexible network, if its bonds match), and the main spins and their couplings within 15%, in HSE06 or on a mesh if one was run. Spins and tensors are averaged over it, since the supercell and its k-point often have less symmetry than the defect. Where they split like nuclei by more than that, the group found is too low. A shell is the nuclei of one element that lie about as far from the defect's middle and whose principal values match within about 5% of the largest, by symmetry or by chance. Its values are their mean, and its place, neighbours and axis are those of one of them. Only the defect's own atoms, those with the most spin and the most strongly coupled are given, and none that lies nearly as close to the defect's image in the next cell. The values are for one frozen structure, whose spin can be gathered on fewer atoms than ESR finds. A real centre that hops or tunnels between like distortions shows their average, and one on another of the host's sites may differ.", "approximate_point_group": "C1", "shells": [{"nucleus": "¹³⁷Ba", "count": 1, "role": "the defect's own", "place_Å": "1.24 1.27 -0.26", "from_the_nearest_atom_with_the_most_spin_Å": 4.39, "neighbours": "8 O at 2.37 to 3.14 Å", "spin_on_each_atom": {"HSE06": 0.012, "DD-PBE0": 0.012, "r²SCAN": 0.013, "PBEsol": 0.015}, "spin_in_its_sphere_in_HSE06": {"s": 0.001, "p": 0.008, "d": 0.004}, "isotropic_a_MHz": {"HSE06": 49.1, "DD-PBE0": 49.7, "r²SCAN": 55.6, "PBEsol": 48.9}, "axial_b_MHz": {"HSE06": 14.6, "DD-PBE0": 14.9, "r²SCAN": 16.1, "PBEsol": 18.0}, "principal_values_in_HSE06_MHz": [78.4, 34.8, 34.3], "axis_of_b_in_HSE06": "0.76 0.59 0.27", "quadrupole_coupling_eQVzz/h_MHz": {"HSE06": -115, "DD-PBE0": -116, "r²SCAN": -118, "PBEsol": -116}, "η_in_HSE06": 0.65}, {"nucleus": "⁴⁷Ti", "count": 1, "role": "the defect's own", "place_Å": "-1.24 -1.27 0.26", "from_the_nearest_atom_with_the_most_spin_Å": 2.97, "neighbours": "6 O at 1.85 to 2.18 Å", "spin_on_each_atom": {"HSE06": -0.006, "DD-PBE0": -0.005, "r²SCAN": -0.003, "PBEsol": 0.004}, "spin_in_its_sphere_in_HSE06": {"s": -0.001, "p": -0.001, "d": -0.006}, "isotropic_a_MHz": {"HSE06": 2.53, "DD-PBE0": 2.52, "r²SCAN": 3.32, "PBEsol": 2.53}, "core's_part_of_a_in_HSE06_MHz": -0.36, "axial_b_MHz": {"HSE06": 0.26, "DD-PBE0": 0.28, "r²SCAN": 0.31, "PBEsol": 0.42}, "principal_values_in_HSE06_MHz": [3.05, 2.51, 2.03], "quadrupole_coupling_eQVzz/h_MHz": {"HSE06": -28.0, "DD-PBE0": -28.0, "r²SCAN": -28.7, "PBEsol": -27.9}, "η_in_HSE06": 0.05}, {"nucleus": "¹⁷O", "count": 1, "role": "the one with the most spin in HSE06", "place_Å": "-2.71 0.21 -1.85", "neighbours": "1 O at 2.04 Å and 3 Hf at 2.11 to 2.23 Å", "spin_on_each_atom": {"HSE06": 0.592, "DD-PBE0": 0.585, "r²SCAN": 0.561, "PBEsol": 0.511}, "spin_in_its_sphere_in_HSE06": {"s": 0.013, "p": 0.51}, "isotropic_a_MHz": {"HSE06": -74.6, "DD-PBE0": -71.0, "r²SCAN": -104, "PBEsol": -50.2}, "core's_part_of_a_in_HSE06_MHz": 83.6, "axial_b_MHz": {"HSE06": -97.3, "DD-PBE0": -96.2, "r²SCAN": -92.8, "PBEsol": -82.2}, "principal_values_in_HSE06_MHz": [-269, 23.3, 22.1], "axis_of_b_in_HSE06": "0.80 -0.23 0.55", "quadrupole_coupling_eQVzz/h_MHz": {"HSE06": -8.44, "DD-PBE0": -8.32, "r²SCAN": -7.78, "PBEsol": -6.74}, "η_in_HSE06": 0.16}, {"nucleus": "¹⁷O", "count": 1, "place_Å": "-0.90 0.13 -0.90", "from_the_nearest_atom_with_the_most_spin_Å": 2.04, "neighbours": "1 Ti at 1.85 Å, 1 O at 2.04 Å, 1 Hf at 2.12 Å and 1 Ba at 2.51 Å", "spin_on_each_atom": {"HSE06": 0.359, "DD-PBE0": 0.359, "r²SCAN": 0.356, "PBEsol": 0.346}, "spin_in_its_sphere_in_HSE06": {"s": 0.011, "p": 0.312}, "isotropic_a_MHz": {"HSE06": -75.2, "DD-PBE0": -72.0, "r²SCAN": -87.2, "PBEsol": -53.1}, "core's_part_of_a_in_HSE06_MHz": 51.5, "axial_b_MHz": {"HSE06": -59.3, "DD-PBE0": -59.2, "r²SCAN": -58.5, "PBEsol": -54.7}, "principal_values_in_HSE06_MHz": [-194, -16.6, -15.2], "axis_of_b_in_HSE06": "0.92 0.03 0.39", "quadrupole_coupling_eQVzz/h_MHz": {"HSE06": -4.81, "DD-PBE0": -4.83, "r²SCAN": -4.68, "PBEsol": -4.66}, "η_in_HSE06": 0.71}, {"nucleus": "¹⁷⁷Hf", "count": 1, "place_Å": "-0.90 1.14 -2.75", "from_the_nearest_atom_with_the_most_spin_Å": 2.23, "neighbours": "7 O at 1.98 to 2.31 Å", "spin_on_each_atom": {"HSE06": -0.013, "DD-PBE0": -0.012, "r²SCAN": -0.012, "PBEsol": -0.009}, "spin_in_its_sphere_in_HSE06": {"p": -0.001, "d": -0.012}, "isotropic_a_MHz": {"HSE06": -17.9, "DD-PBE0": -17.3, "r²SCAN": -16.6, "PBEsol": -14.0}, "axial_b_MHz": {"HSE06": 0.58, "DD-PBE0": 0.56, "r²SCAN": 0.55, "PBEsol": 0.38}, "principal_values_in_HSE06_MHz": [-19.0, -17.9, -16.7]}, {"nucleus": "¹⁷O", "count": 1, "place_Å": "-4.79 -0.37 -3.28", "from_the_nearest_atom_with_the_most_spin_Å": 2.59, "neighbours": "3 Hf at 2.05 to 2.11 Å", "spin_on_each_atom": {"HSE06": 0.027, "DD-PBE0": 0.028, "r²SCAN": 0.033, "PBEsol": 0.04}, "spin_in_its_sphere_in_HSE06": {"s": 0.001, "p": 0.024}, "isotropic_a_MHz": {"HSE06": -8.54, "DD-PBE0": -8.34, "r²SCAN": -10.2, "PBEsol": -6.92}, "core's_part_of_a_in_HSE06_MHz": 3.88, "axial_b_MHz": {"HSE06": -4.93, "DD-PBE0": -5.03, "r²SCAN": -5.83, "PBEsol": -6.42}, "principal_values_in_HSE06_MHz": [-18.4, -3.69, -3.52], "axis_of_b_in_HSE06": "0.78 0.41 0.47", "quadrupole_coupling_eQVzz/h_MHz": {"HSE06": -0.72, "DD-PBE0": -0.68, "r²SCAN": -0.53, "PBEsol": -0.44}, "η_in_HSE06": 0.66}, {"nucleus": "¹⁷⁷Hf", "count": 1, "place_Å": "-3.09 -1.50 -3.03", "from_the_nearest_atom_with_the_most_spin_Å": 2.11, "neighbours": "7 O at 2.01 to 2.32 Å", "spin_on_each_atom": {"HSE06": -0.003, "DD-PBE0": -0.003, "r²SCAN": -0.004, "PBEsol": -0.001}, "spin_in_its_sphere_in_HSE06": {"d": -0.003}, "isotropic_a_MHz": {"HSE06": -13.9, "DD-PBE0": -13.6, "r²SCAN": -15.0, "PBEsol": -12.3}, "axial_b_MHz": {"HSE06": -0.51, "DD-PBE0": -0.49, "r²SCAN": -0.46, "PBEsol": -0.31}, "principal_values_in_HSE06_MHz": [-15.0, -13.9, -12.9]}, {"nucleus": "¹⁷⁷Hf", "count": 1, "place_Å": "-3.46 1.57 -0.37", "from_the_nearest_atom_with_the_most_spin_Å": 2.15, "neighbours": "7 O at 2.04 to 2.20 Å", "spin_on_each_atom": {"HSE06": -0.007, "DD-PBE0": -0.007, "r²SCAN": -0.007, "PBEsol": -0.005}, "spin_in_its_sphere_in_HSE06": {"p": -0.001, "d": -0.006}, "isotropic_a_MHz": {"HSE06": -11.2, "DD-PBE0": -10.8, "r²SCAN": -11.2, "PBEsol": -9.34}, "axial_b_MHz": {"HSE06": -0.59, "DD-PBE0": -0.57, "r²SCAN": -0.59, "PBEsol": -0.44}, "principal_values_in_HSE06_MHz": [-12.4, -10.7, -10.5], "axis_of_b_in_HSE06": "-0.36 0.73 0.58"}], "agreement_between_methods": {"about": "Each is against HSE06. The overlap is 1 − Σ|s − s′|/Σ(|s| + |s′|) over all atoms, and is 1 where their spins are the same. The counts and the mean are over the shells above that have a principal value of 5 MHz or more in HSE06, and the mean is of the changes' sizes, in the principal value whose axis lies nearest to that of HSE06's largest. DD-PBE0 has nearly HSE06's share of exact exchange in this host, so their agreement is little test.", "DD-PBE0": {"overlap_of_the_atoms'_spins": 0.99, "shells_with_the_same_sign_of_a": "7 of 7", "same_strongest_shell": true, "mean_change_in_the_largest_principal_value_percent": 2}, "r²SCAN": {"overlap_of_the_atoms'_spins": 0.97, "shells_with_the_same_sign_of_a": "7 of 7", "same_strongest_shell": true, "mean_change_in_the_largest_principal_value_percent": 8}, "PBEsol": {"overlap_of_the_atoms'_spins": 0.91, "shells_with_the_same_sign_of_a": "7 of 7", "same_strongest_shell": true, "mean_change_in_the_largest_principal_value_percent": 15}}, "host_crystal": {"space_group": "P2_1/c", "primitive_cell_Å": ["5.1136 0.0000 -0.0068", "0.0000 5.1816 0.0000", "-0.8647 0.0000 5.2237"], "supercell_matrix": [[-1, 2, -1], [1, 2, 1], [2, -1, -1]], "nearest_image_Å": 12.4}, "run_times": ["a rough start in PBEsol or PBEsol+U, an HSE06 relaxation, and the couplings in HSE06 and then in the three other methods, in VASP (144 atoms): 8,616 s on 16 vCPUs (AMD EPYC)."]}